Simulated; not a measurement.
{"formula": "Sc3Se", "space_group": "Pnma", "property": "orbital make-up of the electronic states", "method": {"name": "r²SCAN, with Löwdin's projections of the states", "program": "our DFT code", "known_error": "In our tests on 61 crystals, our DFT code and VASP agreed within 0.05 eV on a centre and 1 point on a share nine times in ten, but another choice of orbitals often changes a share by 10 to 60% of itself, and typically moves a centre by 0.1 eV, or by 0.3 for an early metal's d and 0.7 for a metal's p."}, "notes": ["Our DFT code projects the states on free atoms' orbitals, made orthogonal by Löwdin's method, and our own script averages over energy, so counts and shares are approximate.", "A shell's centre is the mean energy of the middle 80% of its filled states, over all its element's atoms, and its marks are the means around their 10% and 90% points. Its count includes its share of the bonds, so a formally empty shell has one too.", "Energies are from the Fermi level, and states are counted down to −17 eV. A shell may have gaps between its marks, so its centre is a mean and needn't be a level. Weight in a distant band can pull a mark far out, and the centre too.", "Densities of states are of both spins, and are converged to about 5%, except beside narrow peaks and in dips. Those at the Fermi level are averaged over about 0.1 eV, so beside a steep edge they take in its tail.", "The rest of the states lies in shells that aren't named, such as most elements' outer s, or in no orbital, as between the atoms. Most metals' empty p shells aren't projected on, so their neighbours' counts and shares take in part of that weight.", "The d shell of Sc is wide enough to take in part of the neighbours' states, so its weight in the filled states and at the Fermi level can be too high.", "These states are calculated without spin–orbit coupling, which would split Se 4p."], "caution": "The crystal's structure or ground state is in some doubt; see the notes after the results.", "values": {"filled_shells": {"Sc 3d": {"electrons_per_atom": 1.9, "centre_eV": -1.25, "lower_mark_eV": -5.3, "upper_mark_eV": -0.3}, "Se 4p": {"electrons_per_atom": 4.7, "centre_eV": -5.28, "lower_mark_eV": -6.1, "upper_mark_eV": -4.0}}, "states_at_the_fermi_level_per_eV_per_atom": 0.27, "mean_states_per_eV_per_atom_in_ranges_from_the_fermi_level": {"−1.5 to 0 eV": 0.95, "−0.3 to 0 eV": 0.69, "0 to 0.3 eV": 0.66, "0 to 1.5 eV": 0.96}, "shares_at_the_fermi_level_percent": {"Sc 3d": 88, "Se 4p": 1, "the rest": 11}, "states_at_the_fermi_level_per_eV_per_atom_of_its_element": {"Sc 3d": 0.32, "Se 4p": 0.013}}, "structure": {"cell": {"a": 6.578, "b": 8.743, "c": 6.086}, "sites": [["Sc", "4c", 0.0207, 0.25, 0.1684], ["Sc", "8d", 0.1925, 0.0477, 0.6304], ["Se", "4c", 0.3647, 0.25, 0.9196]], "relaxed_in": "r²SCAN", "starting_structure": "a calculated one from the Alexandria database"}, "ground_state": {"method": "r²SCAN", "program": "our DFT code", "energy_above_hull_meV_per_atom": 24, "magnetic_order": "antiferromagnetic"}, "notes_on_the_results": {"notes": ["Within 1.5 eV of the Fermi level the density of states, per eV and atom and averaged over about 0.1 eV, is highest (1.37) at −0.80 eV. It stays above half of that from −1.13 to −0.18 eV. Within 1.5 eV of the Fermi level it is lowest (0.27) at the Fermi level.", "The remaining notes are on the crystal's structure and ground state.", "DFT often gives a metal weak moments that the real one lacks, so this one's may not be real."]}, "run_times": {"this_property": ["Our DFT code, r²SCAN single point with density of states (16 atoms, 144 k-points, 880-point k-mesh for the density of states, spin-polarised): 4.4 min on 16 vCPUs (AMD EPYC)."]}}